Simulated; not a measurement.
{"formula": "Ru4Si3", "space_group": "Pnma", "property": "shifts of the vibrations at Γ with pressure", "method": {"name": "harmonic modes at Γ, from force constants by perturbation theory in r²SCAN, in cells with 2% less and more volume, with the shape and atoms relaxed", "program": "The DFT code, with our own scripts for the modes and their slopes", "known_error": "In our only test on a metal, Sb, the slope was nearly twice the measured one, while in 14 insulators without moments, half of 62 measured slopes, all under 10 cm⁻¹ per GPa, were met within 0.4."}, "notes": ["A Grüneisen parameter is −d ln ν/d ln V, and a slope is that times the frequency over the bulk modulus, both at zero pressure and 0 K.", "In our tests, two codes' Grüneisen parameters differed by up to 0.15 for lines above 170 cm⁻¹, and mostly by up to 0.4 for those from 90 to 150, and none under 90 was compared. For a line near 90 cm⁻¹ that pressure softens fast, they were −5.9 and −4.4.", "In our tests on 20 non-magnetic metals in r²SCAN, 1.5 times the k-points along each axis changed the highest line's Grüneisen parameter by 3% or less in 18, and by 10 and 14% in the other two.", "The k-points can move a metal's low modes far: in our tests a denser mesh raised one by half in one metal, and made a large imaginary one real in another."], "caution": "Some of these results are doubtful; see the notes after them.", "structure": {"cell": {"a": 5.177, "b": 4.008, "c": 17.13}, "sites": [["Ru", "4c", 0.0094, 0.25, 0.1067], ["Ru", "4c", 0.1733, 0.25, 0.5294], ["Ru", "4c", 0.3414, 0.25, 0.8361], ["Ru", "4c", 0.346, 0.25, 0.2358], ["Si", "4c", 0.0043, 0.25, 0.3965], ["Si", "4c", 0.1506, 0.25, 0.9664], ["Si", "4c", 0.377, 0.25, 0.69]], "relaxed_in": "r²SCAN", "starting_structure": "a calculated one from the Materials Project"}, "values": {"highest_mode_slope_cm-1_per_GPa": 2.9, "highest_mode_gruneisen_parameter": 1.77, "least_gruneisen_parameter_of_modes_from_50_cm-1": null, "modes": [{"frequency_cm-1": 71, "symmetry": "B1g", "allowed_in": "Raman", "gruneisen_parameter": 1.9, "slope_cm-1_per_GPa": 0.6, "kinetic_energy_and_motion": "Ru 86%"}, {"frequency_cm-1": 72, "symmetry": "B1u", "allowed_in": "infrared", "gruneisen_parameter": 1.1, "slope_cm-1_per_GPa": 0.3, "kinetic_energy_and_motion": "Ru 82%, Si 18%"}, {"frequency_cm-1": 73, "symmetry": "Au", "allowed_in": "neither Raman nor infrared", "gruneisen_parameter": 1.6, "slope_cm-1_per_GPa": 0.5, "kinetic_energy_and_motion": "Ru 85%, Si 15%"}, {"frequency_cm-1": 73, "symmetry": "Ag", "allowed_in": "Raman", "gruneisen_parameter": 2.2, "slope_cm-1_per_GPa": 0.7, "kinetic_energy_and_motion": "Ru 83%, Si 17%"}, {"frequency_cm-1": 89, "symmetry": "B3u", "allowed_in": "infrared", "gruneisen_parameter": null, "slope_cm-1_per_GPa": null, "kinetic_energy_and_motion": "Ru 76%, Si 24%"}, {"frequency_cm-1": 110, "symmetry": "B2g", "allowed_in": "Raman", "gruneisen_parameter": 1.6, "slope_cm-1_per_GPa": 0.7, "kinetic_energy_and_motion": "Ru 87%"}, {"frequency_cm-1": 120, "symmetry": "Ag", "allowed_in": "Raman", "gruneisen_parameter": 0.6, "slope_cm-1_per_GPa": 0.3, "kinetic_energy_and_motion": "Ru 72%, Si 28%"}, {"frequency_cm-1": 122, "symmetry": "B2u", "allowed_in": "infrared", "gruneisen_parameter": 2.3, "slope_cm-1_per_GPa": 1.2, "kinetic_energy_and_motion": "Ru 93%"}, {"frequency_cm-1": 128, "symmetry": "B3g", "allowed_in": "Raman", "gruneisen_parameter": 0.5, "slope_cm-1_per_GPa": 0.3, "kinetic_energy_and_motion": "Ru 88%"}, {"frequency_cm-1": 130, "symmetry": "B2g", "allowed_in": "Raman", "gruneisen_parameter": 0.7, "slope_cm-1_per_GPa": 0.4, "kinetic_energy_and_motion": "Ru 81%, Si 19%"}, {"frequency_cm-1": 134, "symmetry": "Au", "allowed_in": "neither Raman nor infrared", "gruneisen_parameter": 0.9, "slope_cm-1_per_GPa": 0.5, "kinetic_energy_and_motion": "Ru 91%"}, {"frequency_cm-1": 137, "symmetry": "B1u", "allowed_in": "infrared", "gruneisen_parameter": null, "slope_cm-1_per_GPa": null, "kinetic_energy_and_motion": "Ru 56%, Si 44%"}, {"frequency_cm-1": 140, "symmetry": "B3g", "allowed_in": "Raman", "gruneisen_parameter": 2.3, "slope_cm-1_per_GPa": 1.3, "kinetic_energy_and_motion": "Ru 94%"}, {"frequency_cm-1": 140, "symmetry": "B3u", "allowed_in": "infrared", "gruneisen_parameter": 1.8, "slope_cm-1_per_GPa": 1.0, "kinetic_energy_and_motion": "Ru 79%, Si 21%"}, {"frequency_cm-1": 147, "symmetry": "B2g", "allowed_in": "Raman", "gruneisen_parameter": 0.8, "slope_cm-1_per_GPa": 0.5, "kinetic_energy_and_motion": "Ru 89%"}, {"frequency_cm-1": 151, "symmetry": "B3u", "allowed_in": "infrared", "gruneisen_parameter": 1.7, "slope_cm-1_per_GPa": 1.1, "kinetic_energy_and_motion": "Ru 72%, Si 28%"}, {"frequency_cm-1": 155, "symmetry": "B1g", "allowed_in": "Raman", "gruneisen_parameter": 2.9, "slope_cm-1_per_GPa": 1.9, "kinetic_energy_and_motion": "Ru 99%"}, {"frequency_cm-1": 170, "symmetry": "Ag", "allowed_in": "Raman", "gruneisen_parameter": 2.25, "slope_cm-1_per_GPa": 1.6, "kinetic_energy_and_motion": "Ru 58%, Si 42%"}, {"frequency_cm-1": 171, "symmetry": "Au", "allowed_in": "neither Raman nor infrared", "gruneisen_parameter": 2.29, "slope_cm-1_per_GPa": 1.6, "kinetic_energy_and_motion": "Ru 91%"}, {"frequency_cm-1": 173, "symmetry": "B2u", "allowed_in": "infrared", "gruneisen_parameter": 3.04, "slope_cm-1_per_GPa": 2.2, "kinetic_energy_and_motion": "Ru 97%"}, {"frequency_cm-1": 176, "symmetry": "B1u", "allowed_in": "infrared", "gruneisen_parameter": 2.32, "slope_cm-1_per_GPa": 1.7, "kinetic_energy_and_motion": "Ru 94%"}, {"frequency_cm-1": 177, "symmetry": "B2g", "allowed_in": "Raman", "gruneisen_parameter": null, "slope_cm-1_per_GPa": null, "kinetic_energy_and_motion": "Ru 58%, Si 42%"}, {"frequency_cm-1": 179, "symmetry": "Ag", "allowed_in": "Raman", "gruneisen_parameter": 2.03, "slope_cm-1_per_GPa": 1.5, "kinetic_energy_and_motion": "Ru 93%"}, {"frequency_cm-1": 181, "symmetry": "B1u", "allowed_in": "infrared", "gruneisen_parameter": 1.97, "slope_cm-1_per_GPa": 1.5, "kinetic_energy_and_motion": "Ru 94%"}, {"frequency_cm-1": 188, "symmetry": "B3g", "allowed_in": "Raman", "gruneisen_parameter": 1.79, "slope_cm-1_per_GPa": 1.4, "kinetic_energy_and_motion": "Ru 83%, Si 17%"}, {"frequency_cm-1": 190, "symmetry": "B3u", "allowed_in": "infrared", "gruneisen_parameter": 1.89, "slope_cm-1_per_GPa": 1.5, "kinetic_energy_and_motion": "Ru 83%, Si 17%"}, {"frequency_cm-1": 192, "symmetry": "B1g", "allowed_in": "Raman", "gruneisen_parameter": 1.68, "slope_cm-1_per_GPa": 1.3, "kinetic_energy_and_motion": "Ru 74%, Si 26%"}, {"frequency_cm-1": 193, "symmetry": "Au", "allowed_in": "neither Raman nor infrared", "gruneisen_parameter": 1.99, "slope_cm-1_per_GPa": 1.6, "kinetic_energy_and_motion": "Ru 88%"}, {"frequency_cm-1": 193, "symmetry": "B2g", "allowed_in": "Raman", "gruneisen_parameter": 2.59, "slope_cm-1_per_GPa": 2.0, "kinetic_energy_and_motion": "Ru 82%, Si 18%"}, {"frequency_cm-1": 195, "symmetry": "B2u", "allowed_in": "infrared", "gruneisen_parameter": 1.74, "slope_cm-1_per_GPa": 1.4, "kinetic_energy_and_motion": "Ru 79%, Si 21%"}, {"frequency_cm-1": 199, "symmetry": "Ag", "allowed_in": "Raman", "gruneisen_parameter": 0.97, "slope_cm-1_per_GPa": 0.8, "kinetic_energy_and_motion": "Ru 70%, Si 30%"}, {"frequency_cm-1": 201, "symmetry": "B1u", "allowed_in": "infrared", "gruneisen_parameter": 2.08, "slope_cm-1_per_GPa": 1.7, "kinetic_energy_and_motion": "Ru 71%, Si 29%"}, {"frequency_cm-1": 205, "symmetry": "B3u", "allowed_in": "infrared", "gruneisen_parameter": 1.46, "slope_cm-1_per_GPa": 1.2, "kinetic_energy_and_motion": "Ru 73%, Si 27%"}, {"frequency_cm-1": 208, "symmetry": "Ag", "allowed_in": "Raman", "gruneisen_parameter": 1.36, "slope_cm-1_per_GPa": 1.2, "kinetic_energy_and_motion": "Ru 91%"}, {"frequency_cm-1": 209, "symmetry": "B3u", "allowed_in": "infrared", "gruneisen_parameter": 1.67, "slope_cm-1_per_GPa": 1.4, "kinetic_energy_and_motion": "Ru 79%, Si 21%"}, {"frequency_cm-1": 209, "symmetry": "B1g", "allowed_in": "Raman", "gruneisen_parameter": 1.12, "slope_cm-1_per_GPa": 1.0, "kinetic_energy_and_motion": "Ru 86%"}, {"frequency_cm-1": 210, "symmetry": "B3g", "allowed_in": "Raman", "gruneisen_parameter": 1.07, "slope_cm-1_per_GPa": 0.9, "kinetic_energy_and_motion": "Ru 84%, Si 16%"}, {"frequency_cm-1": 211, "symmetry": "B2g", "allowed_in": "Raman", "gruneisen_parameter": 1.73, "slope_cm-1_per_GPa": 1.5, "kinetic_energy_and_motion": "Ru 75%, Si 25%"}, {"frequency_cm-1": 215, "symmetry": "Ag", "allowed_in": "Raman", "gruneisen_parameter": 1.66, "slope_cm-1_per_GPa": 1.5, "kinetic_energy_and_motion": "Ru 85%, Si 15%"}, {"frequency_cm-1": 217, "symmetry": "B3u", "allowed_in": "infrared", "gruneisen_parameter": 1.36, "slope_cm-1_per_GPa": 1.2, "kinetic_energy_and_motion": "Ru 93%"}, {"frequency_cm-1": 220, "symmetry": "B1u", "allowed_in": "infrared", "gruneisen_parameter": 1.18, "slope_cm-1_per_GPa": 1.1, "kinetic_energy_and_motion": "Ru 81%, Si 19%"}, {"frequency_cm-1": 225, "symmetry": "B2g", "allowed_in": "Raman", "gruneisen_parameter": 1.05, "slope_cm-1_per_GPa": 1.0, "kinetic_energy_and_motion": "Ru 77%, Si 23%"}, {"frequency_cm-1": 226, "symmetry": "Ag", "allowed_in": "Raman", "gruneisen_parameter": 1.45, "slope_cm-1_per_GPa": 1.3, "kinetic_energy_and_motion": "Ru 85%, Si 15%"}, {"frequency_cm-1": 236, "symmetry": "B1u", "allowed_in": "infrared", "gruneisen_parameter": null, "slope_cm-1_per_GPa": null, "kinetic_energy_and_motion": "Ru 51%, Si 49%; stretches Ru–Si"}, {"frequency_cm-1": 239, "symmetry": "B3u", "allowed_in": "infrared", "gruneisen_parameter": 2.0, "slope_cm-1_per_GPa": 2.0, "kinetic_energy_and_motion": "Ru 53%, Si 47%; stretches Ru–Si"}, {"frequency_cm-1": 244, "symmetry": "Ag", "allowed_in": "Raman", "gruneisen_parameter": 1.41, "slope_cm-1_per_GPa": 1.4, "kinetic_energy_and_motion": "Ru 68%, Si 32%"}, {"frequency_cm-1": 251, "symmetry": "B1u", "allowed_in": "infrared", "gruneisen_parameter": 2.63, "slope_cm-1_per_GPa": 2.7, "kinetic_energy_and_motion": "Si 74%, Ru 26%; stretches Ru–Si"}, {"frequency_cm-1": 252, "symmetry": "B2g", "allowed_in": "Raman", "gruneisen_parameter": 1.11, "slope_cm-1_per_GPa": 1.1, "kinetic_energy_and_motion": "Ru 56%, Si 44%"}, {"frequency_cm-1": 257, "symmetry": "B2g", "allowed_in": "Raman", "gruneisen_parameter": 1.79, "slope_cm-1_per_GPa": 1.9, "kinetic_energy_and_motion": "Si 75%, Ru 25%; stretches Ru–Si"}, {"frequency_cm-1": 257, "symmetry": "B3u", "allowed_in": "infrared", "gruneisen_parameter": 2.61, "slope_cm-1_per_GPa": 2.8, "kinetic_energy_and_motion": "Ru 53%, Si 47%; stretches Ru–Si"}, {"frequency_cm-1": 265, "symmetry": "Ag", "allowed_in": "Raman", "gruneisen_parameter": 2.03, "slope_cm-1_per_GPa": 2.2, "kinetic_energy_and_motion": "Si 71%, Ru 29%; stretches Ru–Si"}, {"frequency_cm-1": 278, "symmetry": "B2g", "allowed_in": "Raman", "gruneisen_parameter": 2.09, "slope_cm-1_per_GPa": 2.4, "kinetic_energy_and_motion": "Si 72%, Ru 28%; stretches Ru–Si"}, {"frequency_cm-1": 278, "symmetry": "B1u", "allowed_in": "infrared", "gruneisen_parameter": 1.58, "slope_cm-1_per_GPa": 1.8, "kinetic_energy_and_motion": "Ru 77%, Si 23%"}, {"frequency_cm-1": 278, "symmetry": "Ag", "allowed_in": "Raman", "gruneisen_parameter": 2.23, "slope_cm-1_per_GPa": 2.5, "kinetic_energy_and_motion": "Si 69%, Ru 31%; stretches Ru–Si"}, {"frequency_cm-1": 282, "symmetry": "B2g", "allowed_in": "Raman", "gruneisen_parameter": 1.95, "slope_cm-1_per_GPa": 2.3, "kinetic_energy_and_motion": "Ru 83%, Si 17%"}, {"frequency_cm-1": 295, "symmetry": "B1u", "allowed_in": "infrared", "gruneisen_parameter": 1.81, "slope_cm-1_per_GPa": 2.2, "kinetic_energy_and_motion": "Si 69%, Ru 31%; stretches Ru–Si"}, {"frequency_cm-1": 298, "symmetry": "B3u", "allowed_in": "infrared", "gruneisen_parameter": 1.7, "slope_cm-1_per_GPa": 2.1, "kinetic_energy_and_motion": "Si 72%, Ru 28%; stretches Ru–Si"}, {"frequency_cm-1": 318, "symmetry": "B2u", "allowed_in": "infrared", "gruneisen_parameter": 1.14, "slope_cm-1_per_GPa": 1.5, "kinetic_energy_and_motion": "Si 86%; stretches Ru–Si"}, {"frequency_cm-1": 319, "symmetry": "Au", "allowed_in": "neither Raman nor infrared", "gruneisen_parameter": 1.11, "slope_cm-1_per_GPa": 1.5, "kinetic_energy_and_motion": "Si 86%; stretches Ru–Si"}, {"frequency_cm-1": 322, "symmetry": "B3u", "allowed_in": "infrared", "gruneisen_parameter": 1.61, "slope_cm-1_per_GPa": 2.1, "kinetic_energy_and_motion": "Si 95%; stretches Ru–Si"}, {"frequency_cm-1": 329, "symmetry": "Ag", "allowed_in": "Raman", "gruneisen_parameter": 1.24, "slope_cm-1_per_GPa": 1.7, "kinetic_energy_and_motion": "Si 95%; stretches Ru–Si"}, {"frequency_cm-1": 333, "symmetry": "B1u", "allowed_in": "infrared", "gruneisen_parameter": 1.78, "slope_cm-1_per_GPa": 2.4, "kinetic_energy_and_motion": "Si 69%, Ru 31%; stretches Ru–Si"}, {"frequency_cm-1": 339, "symmetry": "B1g", "allowed_in": "Raman", "gruneisen_parameter": 1.95, "slope_cm-1_per_GPa": 2.7, "kinetic_energy_and_motion": "Si 83%, Ru 17%; stretches Ru–Si"}, {"frequency_cm-1": 341, "symmetry": "B2g", "allowed_in": "Raman", "gruneisen_parameter": 1.91, "slope_cm-1_per_GPa": 2.7, "kinetic_energy_and_motion": "Si 65%, Ru 35%; stretches Ru–Si"}, {"frequency_cm-1": 341, "symmetry": "B2u", "allowed_in": "infrared", "gruneisen_parameter": 1.9, "slope_cm-1_per_GPa": 2.7, "kinetic_energy_and_motion": "Si 85%; stretches Ru–Si"}, {"frequency_cm-1": 351, "symmetry": "Ag", "allowed_in": "Raman", "gruneisen_parameter": 2.44, "slope_cm-1_per_GPa": 3.5, "kinetic_energy_and_motion": "Si 80%, Ru 20%; stretches Ru–Si"}, {"frequency_cm-1": 353, "symmetry": "B3g", "allowed_in": "Raman", "gruneisen_parameter": 1.38, "slope_cm-1_per_GPa": 2.0, "kinetic_energy_and_motion": "Si 82%, Ru 18%; stretches Ru–Si"}, {"frequency_cm-1": 355, "symmetry": "B3u", "allowed_in": "infrared", "gruneisen_parameter": 1.89, "slope_cm-1_per_GPa": 2.8, "kinetic_energy_and_motion": "Si 90%; stretches Ru–Si"}, {"frequency_cm-1": 357, "symmetry": "Au", "allowed_in": "neither Raman nor infrared", "gruneisen_parameter": 1.57, "slope_cm-1_per_GPa": 2.3, "kinetic_energy_and_motion": "Si 89%; stretches Ru–Si"}, {"frequency_cm-1": 358, "symmetry": "B1g", "allowed_in": "Raman", "gruneisen_parameter": 0.89, "slope_cm-1_per_GPa": 1.3, "kinetic_energy_and_motion": "Si 86%; stretches Ru–Si"}, {"frequency_cm-1": 359, "symmetry": "B2g", "allowed_in": "Raman", "gruneisen_parameter": 1.64, "slope_cm-1_per_GPa": 2.4, "kinetic_energy_and_motion": "Si 89%; stretches Ru–Si"}, {"frequency_cm-1": 361, "symmetry": "B3g", "allowed_in": "Raman", "gruneisen_parameter": 1.09, "slope_cm-1_per_GPa": 1.6, "kinetic_energy_and_motion": "Si 90%; stretches Ru–Si"}, {"frequency_cm-1": 366, "symmetry": "B1u", "allowed_in": "infrared", "gruneisen_parameter": 1.56, "slope_cm-1_per_GPa": 2.4, "kinetic_energy_and_motion": "Si 95%; stretches Ru–Si"}, {"frequency_cm-1": 376, "symmetry": "B1g", "allowed_in": "Raman", "gruneisen_parameter": 1.18, "slope_cm-1_per_GPa": 1.8, "kinetic_energy_and_motion": "Si 77%, Ru 23%; stretches Ru–Si"}, {"frequency_cm-1": 376, "symmetry": "B3g", "allowed_in": "Raman", "gruneisen_parameter": 1.2, "slope_cm-1_per_GPa": 1.9, "kinetic_energy_and_motion": "Si 77%, Ru 23%; stretches Ru–Si"}, {"frequency_cm-1": 378, "symmetry": "B3u", "allowed_in": "infrared", "gruneisen_parameter": 1.73, "slope_cm-1_per_GPa": 2.7, "kinetic_energy_and_motion": "Si 86%; stretches Ru–Si"}, {"frequency_cm-1": 378, "symmetry": "B2u", "allowed_in": "infrared", "gruneisen_parameter": 1.05, "slope_cm-1_per_GPa": 1.6, "kinetic_energy_and_motion": "Si 81%, Ru 19%; stretches Ru–Si"}, {"frequency_cm-1": 378, "symmetry": "Au", "allowed_in": "neither Raman nor infrared", "gruneisen_parameter": 1.08, "slope_cm-1_per_GPa": 1.7, "kinetic_energy_and_motion": "Si 80%, Ru 20%; stretches Ru–Si"}, {"frequency_cm-1": 381, "symmetry": "B1u", "allowed_in": "infrared", "gruneisen_parameter": 1.68, "slope_cm-1_per_GPa": 2.6, "kinetic_energy_and_motion": "Si 83%, Ru 17%; stretches Ru–Si"}, {"frequency_cm-1": 398, "symmetry": "B2g", "allowed_in": "Raman", "gruneisen_parameter": 1.8, "slope_cm-1_per_GPa": 2.9, "kinetic_energy_and_motion": "Si 89%; stretches Ru–Si"}, {"frequency_cm-1": 402, "symmetry": "Ag", "allowed_in": "Raman", "gruneisen_parameter": 1.77, "slope_cm-1_per_GPa": 2.9, "kinetic_energy_and_motion": "Si 88%; stretches Ru–Si"}], "bulk_modulus_GPa": 243, "percent_change_of_axes_for_1_percent_of_volume": {"a": 0.46, "b": 0.08, "c": 0.46}}, "ground_state": {"method": "r²SCAN", "program": "dft", "energy_above_hull_meV_per_atom": 11, "magnetic_order": "none"}, "notes_on_the_results": {"notes": ["The lines at 89, 137, 177 and 236 cm⁻¹ move too unevenly on the two sides to have a single slope. Squeezing and stretching give Grüneisen parameters of 4.91 and 2.69 at 89 cm⁻¹; 1.55 and −0.38 at 137 cm⁻¹; 1.28 and 0.31 at 177 cm⁻¹; 1.64 and 0.95 at 236 cm⁻¹. Any other figure for such a line is the mean of the two sides', and counts as no value.", "If it's really a metal, free electrons largely hide the infrared lines.", "A separate calculation of its harmonic spectrum, by frozen waves, found no imaginary mode at its own wavevectors."]}, "run_times": {"this_property": ["r²SCAN relaxation in a fixed cell, 5 runs (28 atoms, 252 k-points): from 1.9 min (4 steps) to 7.4 min (6 steps) on 4 vCPUs, summing to 17 min.", "r²SCAN relaxation in a fixed cell, 3 runs (28 atoms, 252 k-points): from 48 s to 52 s (both of those: 4 steps) on 16 vCPUs (AMD EPYC), summing to 2.5 min.", "r²SCAN DFPT Γ-point phonons with their ground state, 3 runs (28 atoms, 252 k-points): 91 min to 2.6 h each on 16 vCPUs, summing to 6.0 h.", "Together these used 98 vCPU-hours."]}}